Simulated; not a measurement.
{"material": "amorphous SiO₂/largely crystalline HfO₂ with an oxide layer of 50% Ta and 50% Zr, at 10.9×10¹⁴ cations/cm²", "family": "thinner and thicker dipole layers between amorphous silica and largely crystalline hafnia", "design": {"dopant": "Ta", "codopant": "Zr", "share": 50, "cations": 12}, "added_cations_1e14_per_cm2": {"Ta": 5.44, "Zr": 5.44}, "method": "Learned potentials made this structure. NEP89 quenched the two films, and PET-MAD relaxed them, and then, with every mass set to 25 u, melted the middle of the stack at 5000 K, held it at 3200 K for 4.5 ps, cooled it to 1400 K in 9 ps and then to 100 K, and relaxed it. r²SCAN at 500 eV (PAW, Γ point, dipole correction) then relaxed it for up to 12 steps, towards 0.12 eV/Å. Atoms tagged 0 stayed where the potentials put them, and those tagged 2 moved as one body. The undoped stacks' and crystalline oxides' values were calculated beforehand in the DFT code, with the same PAW files. A threshold shift is the vacuum step of a blank, which is the same stack with a layer of HfO₂, less this stack's. The blank's layer has as many cations as this one. What HSE06 adds to the blank is taken from a blank with eight. No cell was tested for whether bonds still join the silica to the hafnia.", "check_against_measurements": "At this dose the method failed its check. With La, Al and Y, mean shifts from the blank were 0.37 V off, where predicting no shift gives 0.29, though the three came out in the measured order. From the stack with no layer, which wasn't the check's zero, they were 0.20 V off. The measured values were interpolated or scaled from other doses, and the other elements and quantities are unchecked at this one. Measured with Ta alone, in other stacks: about +0.1 V from a cap of unknown dose (Sato et al., VLSI Symposium 2008). No measured shift was compared for Zr.", "limits": "There is no silicon channel, gate metal or fixed charge, and the layer was put at the interface by hand. The potentials have no explicit long-range electrostatics. PET-MAD's energies favour large dipoles more than r²SCAN's do, so it probably exaggerates differences between layers. The slab's free faces can set its gap. The melt's height is fixed by an assumed volume for each oxide, which the added thickness mostly repeats.", "note": "This is one small glass. Its step scatters from glass to glass by 0.6 to 1.2 V, depending on the layer, so only the mean of many is a prediction. A state's shares are as the DFT code divides it among the atoms, and another division would give other shares.", "zero_of_the_shifts": "The blank only adds HfO₂ to HfO₂, which should shift nothing, yet its vacuum step lies 0.41 ± 0.05 V from that of the stack with no layer, for an unknown cause. So the zero of these shifts is unsure by about that much, and those from the blank were mostly more negative than the measured ones. This layer's mean shift is negative from the blank and positive from the stack with no layer, so the calculation doesn't show which way it moves a threshold.", "threshold_shift_of_all_cells_V": {"mean": -0.177, "standard_error": 0.065, "cells": 128, "mean_from_the_stack_with_no_layer": 0.232}, "r2SCAN": {"vacuum_step_hafnia_less_silica_eV": -1.2, "slab_gap_eV": 3.475, "highest_filled_state_shares": {"O": 0.95, "Si": 0.0, "Hf": 0.05, "Zr": 0.0, "Ta": 0.0}, "lowest_empty_state_shares": {"O": 0.33, "Si": 0.01, "Hf": 0.01, "Zr": 0.04, "Ta": 0.61}, "threshold_shift_V": -0.543, "largest_force_left_eV_per_angstrom": 0.064, "dopants": {"Ta": {"effective_coordination_number": 5.14, "oxygen_bond_angstrom": 1.941, "share_of_its_oxygens_on_Si": 0.17, "share_of_its_oxygens_on_Hf": 0.46}, "Zr": {"effective_coordination_number": 5.23, "oxygen_bond_angstrom": 2.062, "share_of_its_oxygens_on_Si": 0.42, "share_of_its_oxygens_on_Hf": 0.35}}, "Si_O_Si_bridges": 41, "oxygens_on_one_Si": 14, "O_O_bonds": 0}, "structure_from_the_learned_potentials": {"cell_angstrom": [10.5, 10.5, 31.0], "elements": "O O O O Si O O Si Si Si O O Si O O O O Si Si O O O O O Si Si O Si O O O O O Si Si Si O Si Si Si Si O O O O O O Si O O O O O O O O O O Si Si Si O O Si O O Si O O O Si O O O O O Hf O O Hf O O O O Hf O O O O O O O Hf O Hf O Hf O O Hf O O Hf Hf Hf Hf O Hf Hf O O Hf O O Hf O O O O O O Hf Hf O Hf O O O O O Hf Hf Hf O O Hf O Hf O O Hf O O O O O O O Zr O Zr O O Ta O O O Ta O O O Ta O O O Zr O O O O Zr O O Ta O O O O Zr Ta Ta Zr O", "tags": "101101000001100010010001011001010111111110001101100101011110111010010001211112222122122111112211122211121112211212122121211121121212222212211222111111111111111111111111111111111111111", "positions_angstrom": [[9.515, 7.359, 15.006], [8.428, 9.501, 7.433], [1.183, 2.602, 9.681], [0.936, 9.096, 15.816], [6.46, 1.243, 5.957], [3.859, 0.546, 14.115], [7.334, 5.438, 5.674], [0.918, 10.482, 6.471], [5.293, 10.36, 8.201], [8.407, 6.592, 6.132], [3.147, 2.494, 6.04], [8.883, 3.1, 13.682], [7.679, 9.687, 14.79], [2.041, 4.934, 6.01], [6.105, 4.55, 7.923], [6.341, 0.931, 7.549], [5.254, 10.257, 9.802], [0.314, 2.493, 8.284], [7.405, 8.448, 8.129], [1.542, 9.963, 10.302], [0.814, 1.424, 7.193], [8.409, 8.034, 5.302], [5.873, 8.886, 7.74], [4.724, 5.409, 9.914], [0.693, 5.272, 6.878], [6.12, 9.109, 10.601], [5.748, 1.908, 12.387], [3.574, 0.929, 6.085], [9.287, 2.164, 8.677], [5.324, 2.898, 9.907], [3.861, 0.274, 7.561], [3.419, 9.375, 12.109], [2.281, 0.068, 5.573], [0.428, 9.447, 9.252], [2.2, 5.405, 11.972], [8.108, 6.793, 14.51], [6.444, 3.992, 14.163], [1.306, 6.8, 9.57], [8.942, 1.203, 9.946], [7.766, 4.136, 13.139], [2.231, 10.387, 11.698], [7.872, 6.982, 7.624], [10.147, 10.115, 5.522], [5.003, 0.852, 5.287], [8.84, 10.428, 13.992], [0.156, 7.92, 9.671], [0.218, 3.897, 7.542], [6.426, 2.486, 11.038], [2.832, 1.361, 11.34], [9.927, 5.966, 6.107], [1.153, 6.205, 8.105], [5.276, 7.75, 10.7], [7.592, 0.254, 5.296], [1.23, 0.024, 13.014], [3.555, 4.084, 8.05], [7.373, 1.39, 10.29], [2.852, 7.325, 9.625], [7.293, 3.777, 11.616], [1.896, 2.658, 11.156], [6.264, 4.364, 6.292], [4.087, 6.743, 10.504], [9.588, 10.289, 9.515], [1.079, 5.861, 10.88], [4.898, 4.13, 8.964], [9.653, 1.506, 11.352], [6.743, 2.852, 5.842], [3.355, 4.049, 6.425], [1.051, 2.74, 12.592], [0.94, 9.397, 7.675], [4.732, 4.597, 5.736], [8.635, 9.6, 5.824], [7.438, 8.679, 9.741], [4.58, 9.55, 23.898], [3.287, 4.649, 18.303], [6.004, 0.703, 21.585], [5.958, 4.327, 21.453], [9.722, 4.102, 20.465], [7.349, 0.804, 25.658], [2.051, 9.548, 23.692], [0.809, 2.55, 25.28], [7.348, 7.806, 25.669], [6.006, 7.868, 21.806], [7.348, 4.299, 25.664], [4.905, 4.304, 25.706], [10.402, 2.583, 17.012], [4.905, 7.798, 25.709], [4.584, 2.552, 23.893], [8.538, 7.693, 22.026], [0.81, 7.787, 21.577], [8.427, 4.249, 22.061], [3.201, 4.231, 22.046], [10.026, 8.211, 18.226], [6.054, 2.551, 25.286], [9.827, 9.55, 23.901], [4.962, 4.632, 19.642], [3.31, 9.607, 19.996], [6.914, 2.466, 21.546], [4.906, 0.803, 25.709], [7.3, 6.059, 23.709], [6.052, 9.55, 25.29], [4.627, 5.757, 15.951], [0.11, 2.228, 20.956], [9.504, 0.791, 20.02], [0.803, 6.051, 25.282], [2.013, 2.649, 21.569], [2.079, 9.494, 21.624], [2.816, 0.833, 22.119], [3.465, 7.8, 24.178], [6.048, 6.051, 25.29], [1.069, 6.183, 19.58], [8.243, 2.675, 19.878], [8.712, 7.802, 24.191], [2.7, 2.163, 19.732], [7.298, 9.552, 23.705], [7.196, 6.086, 21.538], [4.582, 6.053, 23.89], [10.161, 4.304, 25.711], [6.336, 4.416, 17.932], [2.102, 7.804, 25.656], [5.668, 8.392, 16.735], [9.828, 6.054, 23.897], [2.07, 6.041, 21.562], [7.155, 9.576, 21.575], [3.306, 7.876, 22.034], [3.468, 4.302, 24.174], [0.249, 1.091, 18.233], [2.726, 0.503, 16.952], [2.055, 2.553, 23.692], [0.786, 10.199, 20.242], [2.102, 4.298, 25.649], [2.233, 0.514, 18.87], [3.47, 0.801, 24.175], [8.716, 4.303, 24.189], [10.162, 0.802, 25.709], [9.831, 2.554, 23.897], [0.807, 9.548, 25.282], [0.753, 4.512, 21.642], [8.719, 0.802, 24.186], [2.102, 0.799, 25.646], [6.059, 6.3, 19.784], [9.834, 7.695, 20.242], [2.052, 6.057, 23.696], [10.159, 7.799, 25.713], [7.304, 2.556, 23.703], [6.264, 9.079, 19.507], [10.305, 5.769, 17.088], [7.215, 8.158, 14.243], [7.454, 5.947, 15.76], [4.608, 7.868, 20.278], [3.709, 3.172, 14.52], [9.99, 1.389, 13.25], [6.314, 9.561, 12.116], [8.752, 9.417, 20.258], [0.088, 7.556, 16.59], [0.313, 3.772, 18.662], [2.778, 4.002, 11.345], [5.724, 2.617, 19.569], [3.969, 7.469, 16.542], [3.828, 7.716, 18.325], [5.646, 0.699, 17.572], [0.682, 1.726, 15.133], [6.137, 4.661, 16.068], [8.804, 5.952, 20.134], [7.896, 0.643, 18.549], [3.558, 8.622, 15.061], [2.101, 10.476, 15.163], [8.038, 9.56, 16.376], [5.978, 2.688, 16.23], [2.003, 6.817, 16.735], [1.375, 3.901, 16.34], [4.832, 9.386, 13.475], [8.472, 2.845, 17.075], [3.674, 6.054, 20.393], [6.655, 9.688, 17.766], [8.507, 0.844, 21.945], [1.661, 5.284, 13.48], [3.467, 6.416, 11.983], [6.276, 0.041, 14.639], [1.843, 3.551, 14.418], [1.522, 5.2, 17.991], [6.854, 2.26, 18.073], [5.316, 1.99, 14.303], [8.157, 5.732, 13.279]]}, "structure_after_r2SCAN": {"cell_angstrom": [10.5, 10.5, 31.0], "elements": "O O O O Si O O Si Si Si O O Si O O O O Si Si O O O O O Si Si O Si O O O O O Si Si Si O Si Si Si Si O O O O O O Si O O O O O O O O O O Si Si Si O O Si O O Si O O O Si O O O O O Hf O O Hf O O O O Hf O O O O O O O Hf O Hf O Hf O O Hf O O Hf Hf Hf Hf O Hf Hf O O Hf O O Hf O O O O O O Hf Hf O Hf O O O O O Hf Hf Hf O O Hf O Hf O O Hf O O O O O O O Zr O Zr O O Ta O O O Ta O O O Ta O O O Zr O O O O Zr O O Ta O O O O Zr Ta Ta Zr O", "tags": "101101000001100010010001011001010111111110001101100101011110111010010001211112222122122111112211122211121112211212122121211121121212222212211222111111111111111111111111111111111111111", "positions_angstrom": [[9.454, 7.245, 14.824], [8.428, 9.501, 7.433], [1.2, 2.576, 9.664], [0.872, 8.942, 15.705], [6.46, 1.243, 5.957], [3.839, 0.391, 14.074], [7.334, 5.438, 5.674], [0.918, 10.482, 6.471], [5.293, 10.36, 8.201], [8.407, 6.592, 6.132], [3.147, 2.494, 6.04], [8.884, 2.988, 13.634], [7.638, 9.53, 14.677], [2.041, 4.934, 6.01], [6.105, 4.55, 7.923], [6.341, 0.931, 7.549], [5.225, 10.231, 9.797], [0.314, 2.493, 8.284], [7.405, 8.448, 8.129], [1.582, 9.989, 10.225], [0.814, 1.424, 7.193], [8.409, 8.034, 5.302], [5.873, 8.886, 7.74], [4.738, 5.388, 9.936], [0.693, 5.272, 6.878], [6.112, 9.098, 10.591], [5.712, 1.802, 12.292], [3.574, 0.929, 6.085], [9.287, 2.164, 8.677], [5.301, 2.855, 9.854], [3.861, 0.274, 7.561], [3.416, 9.305, 12.044], [2.281, 0.068, 5.573], [0.44, 9.434, 9.239], [2.202, 5.368, 11.97], [8.041, 6.66, 14.373], [6.445, 3.833, 14.078], [1.322, 6.785, 9.574], [8.923, 1.163, 9.9], [7.757, 3.996, 13.058], [2.259, 10.35, 11.639], [7.872, 6.982, 7.624], [10.147, 10.115, 5.522], [5.003, 0.852, 5.287], [8.812, 10.28, 13.904], [0.187, 7.917, 9.698], [0.218, 3.897, 7.542], [6.402, 2.39, 10.962], [2.86, 1.336, 11.339], [9.927, 5.966, 6.107], [1.153, 6.205, 8.105], [5.287, 7.725, 10.729], [7.592, 0.254, 5.296], [1.216, -0.058, 12.92], [3.555, 4.084, 8.05], [7.343, 1.297, 10.202], [2.87, 7.303, 9.629], [7.308, 3.644, 11.532], [1.908, 2.618, 11.132], [6.264, 4.364, 6.292], [4.094, 6.723, 10.519], [9.594, 10.26, 9.49], [1.095, 5.83, 10.87], [4.898, 4.13, 8.964], [9.604, 1.47, 11.311], [6.743, 2.852, 5.842], [3.355, 4.049, 6.425], [1.013, 2.663, 12.527], [0.94, 9.397, 7.675], [4.732, 4.597, 5.736], [8.635, 9.6, 5.824], [7.434, 8.671, 9.739], [4.423, 9.352, 23.73], [3.19, 4.484, 18.137], [5.88, 0.523, 21.406], [5.84, 4.146, 21.289], [9.6, 3.92, 20.3], [7.192, 0.606, 25.489], [1.894, 9.351, 23.524], [0.652, 2.353, 25.112], [7.191, 7.608, 25.501], [5.876, 7.684, 21.645], [7.191, 4.101, 25.496], [4.748, 4.107, 25.538], [10.288, 2.427, 16.861], [4.748, 7.601, 25.541], [4.427, 2.355, 23.725], [8.407, 7.513, 21.865], [0.68, 7.591, 21.423], [8.298, 4.048, 21.892], [3.068, 4.028, 21.871], [9.966, 8.03, 18.095], [5.897, 2.353, 25.118], [9.67, 9.352, 23.732], [4.846, 4.456, 19.487], [3.156, 9.412, 19.819], [6.79, 2.282, 21.38], [4.75, 0.605, 25.541], [7.143, 5.861, 23.54], [5.895, 9.352, 25.122], [4.578, 5.606, 15.794], [-0.03, 2.043, 20.782], [9.369, 0.597, 19.846], [0.646, 5.853, 25.114], [1.866, 2.458, 21.413], [1.941, 9.302, 21.455], [2.679, 0.637, 21.948], [3.308, 7.603, 24.009], [5.891, 5.854, 25.122], [0.969, 5.983, 19.432], [8.109, 2.499, 19.703], [8.556, 7.605, 24.023], [2.552, 1.989, 19.57], [7.141, 9.354, 23.536], [7.07, 5.902, 21.368], [4.426, 5.855, 23.722], [10.004, 4.107, 25.543], [6.271, 4.26, 17.812], [1.945, 7.606, 25.488], [5.542, 8.255, 16.544], [9.672, 5.856, 23.728], [1.945, 5.848, 21.394], [7.019, 9.391, 21.404], [3.17, 7.693, 21.869], [3.312, 4.104, 24.006], [0.114, 0.94, 18.078], [2.621, 0.372, 16.831], [1.898, 2.356, 23.524], [0.632, 10.001, 20.089], [1.945, 4.1, 25.481], [2.088, 0.342, 18.726], [3.313, 0.603, 24.007], [8.559, 4.105, 24.021], [10.005, 0.604, 25.541], [9.674, 2.357, 23.729], [0.65, 9.351, 25.113], [0.625, 4.32, 21.482], [8.562, 0.604, 24.018], [1.945, 0.601, 25.477], [5.947, 6.123, 19.624], [9.711, 7.516, 20.096], [1.895, 5.86, 23.528], [10.002, 7.601, 25.545], [7.147, 2.359, 23.534], [6.099, 8.923, 19.343], [10.217, 5.605, 16.878], [7.14, 8.019, 14.092], [7.393, 5.832, 15.634], [4.478, 7.688, 20.122], [3.693, 3.07, 14.393], [9.953, 1.262, 13.189], [6.306, 9.562, 12.096], [8.6, 9.216, 20.072], [-0.008, 7.406, 16.438], [0.173, 3.623, 18.493], [2.78, 3.964, 11.347], [5.588, 2.434, 19.401], [3.86, 7.289, 16.381], [3.751, 7.5, 18.167], [5.545, 0.523, 17.39], [0.64, 1.578, 15.022], [6.094, 4.524, 15.955], [8.687, 5.775, 19.98], [7.776, 0.465, 18.384], [3.439, 8.46, 14.918], [2.046, 10.313, 15.046], [7.979, 9.323, 16.259], [5.869, 2.55, 16.114], [1.907, 6.651, 16.591], [1.318, 3.716, 16.237], [4.822, 9.231, 13.42], [8.358, 2.668, 16.907], [3.568, 5.866, 20.25], [6.545, 9.511, 17.609], [8.374, 0.651, 21.767], [1.653, 5.211, 13.47], [3.47, 6.379, 11.992], [6.249, -0.093, 14.576], [1.823, 3.432, 14.328], [1.425, 5.033, 17.828], [6.735, 2.086, 17.921], [5.263, 1.851, 14.201], [8.118, 5.596, 13.154]]}, "run_times": ["melt and quench of 2 cells with the learned potential PET-MAD, 64 runs (183 atoms): 2,191 to 5,471 s each on 4 vCPUs (AMD EPYC, Intel Xeon).", "r²SCAN relaxation, 128 runs (183 atoms): 156 to 1,100 s each on 16 vCPUs (AMD EPYC, Intel Xeon).", "HSE06 single point, 4 runs (183 atoms): 549 to 808 s each on 16 vCPUs (AMD EPYC)."]}